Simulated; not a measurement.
{"formula": "CsPO2F2", "space_group": "Pnma", "property": "large polarons", "method": {"name": "r²SCAN, by Fröhlich's model and Feynman's solution of it, from the band masses, the Born charges and the vibrations at Γ", "program": "dft", "known_error": "In our tests on six simple semiconductors and halides, the electrons' coupling lay within 20% of the value that follows from measurements in five (listed by Devreese, arXiv:cond-mat/0004497) and was half of it in CuCl (whose measured phonon we took from memory), and holes, edges of d or f bands and compounds of Pb, Bi or Po weren't tested."}, "notes": ["Masses are in electron masses, at the polar phonons' energy from each band edge, and α is the Fröhlich coupling. The model leaves out short-range forces, which can trap a carrier whatever its α.", "Here k is in the reciprocal vectors of the cell that is given.", "The remaining notes are on the crystal's structure and ground state.", "The gap in r²SCAN is typically 20 to 30% too narrow, by our tests."], "caution": "Some of these results are doubtful; see the notes after them.", "structure": {"cell": {"a": 8.315, "b": 6.882, "c": 8.019}, "sites": [["Cs", "4c", 0.1328, 0.25, 0.1432], ["P", "4c", 0.1197, 0.25, 0.6814], ["O", "8d", 0.1188, 0.0619, 0.7699], ["F", "4c", 0.2643, 0.25, 0.5535], ["F", "4c", 0.4811, 0.25, 0.9528]], "relaxed_in": "r²SCAN", "starting_structure": "a measured one from the Crystallography Open Database"}, "values": {"electron_frohlich_coupling": 4.72, "electron_polaron_binding_meV": 129, "electron_polaron_mass_m_e": 1.8, "hole_frohlich_coupling": null, "hole_polaron_binding_meV": null, "hole_polaron_mass_m_e": null, "mean_longitudinal_polar_phonon_meV": 25}, "ground_state": {"method": "r²SCAN", "program": "dft", "energy_above_hull_meV_per_atom": 0, "magnetic_order": "none"}, "notes_on_the_results": {"notes": ["ε∞ is 2.09 and ε₀ is 4.53, and 1/ε∞ − 1/ε₀, as a mean over directions, is 0.257. The longitudinal polar modes that screen most lie between 11 and 105 meV. One mean stands for them only roughly.", "Electrons, at Γ: the conductivity mass is 0.52, and α uses ⟨√m⟩² = 0.52. Summed over the polar modes, α is 4.72, and with a mean phonon of 25 meV the length √(ħ/2mω) is 17.0 Å. The polaron is bound by 129 meV, and its mass is 1.8.", "Holes, at the zone-boundary point k = (0.5, 0, 0.5): the conductivity mass is 11, and α uses ⟨√m⟩² = 12, over 2 bands. Summed over the polar modes, α is 23.07, and with a mean phonon of 26 meV the length √(ħ/2mω) is 3.5 Å. The polaron is bound by 1510 meV, and its mass is 110000. With the band's anisotropy, the coupling is taken to add to the polaron's mass as α = 26.78 would in a round band. The bands' mixing, which is left out, would make the polaron heavier. By direction and band, the masses run from about 6.2 to 49 or more, so one mass stands for them only roughly. The polaron's binding and mass are unsure, since so strongly coupled a carrier may well trap itself and hop, which a large polaron's model doesn't describe. None of these numbers for the holes counts as a value, since in r²SCAN another valley at a point near k = (0, 0.35, 0), or a flat stretch of the band, lies within 0.05 eV of their edge, and the model leaves that out."]}, "run_times": {"this_property": ["r²SCAN DFPT Γ-point phonons, permittivity and Born charges with their ground state (24 atoms, 24 k-points, further k-points of its own for the field's response): 31 s on 16 vCPUs (AMD EPYC).", "r²SCAN single point with band energies, 2 runs (24 atoms, 24 k-points, bands at 56 k-points): 8 to 9 s each on 16 vCPUs (AMD EPYC).", "r²SCAN single point with band energies, 2 runs (24 atoms, 24 k-points, bands at 7 k-points): 17 to 28 s each on 4 vCPUs (Intel Xeon).", "Together these used 16 vCPU-minutes."]}}